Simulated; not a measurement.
{"material": "amorphous Zr₇₀Pb₃₀ oxide", "nominal_atomic_percent": {"O": 62.96, "Pb": 11.11, "Zr": 25.93}, "how_its_cells_were_made": "The learned potential PET-MAD-S 1.6 cooled 6 melts of about 100 atoms (starting temperature 4100 to 4300 K) at 91 to 95 K/ps, with its pressure corrected to DFT's, to 45% of their starting temperature, and then to 300 K in a few ps. VASP, in r²SCAN+rVV10 without spin, then relaxed each glass's atoms and volume at 0 K. Springs kept the hot anions from pairing. So fast a quench leaves more disorder than a real glass has, and the composition may really crystallise or unmix.", "cell": "Number 3 of 6. One cell's values scatter about the glass's.", "atoms_in_the_cell": {"O": 63, "Pb": 11, "Zr": 26}, "structure": {"method": "A learned potential's quench, last relaxed in r²SCAN+rVV10 by our DFT code.", "cubic_cell_side_angstrom": 11.318, "positions_angstrom": {"O": [[0.22, 6.52, 10.37], [8.91, 3.53, 3.28], [4.89, 8.17, 8.44], [8.95, 11.17, 7.1], [6.41, 9.78, 3.49], [3.58, 5.22, 0.04], [1.03, 0.56, 1.79], [3.98, 10.89, 8.76], [1.08, 9.31, 4.8], [4.91, 2.84, 7.5], [7.19, 0.91, 3.58], [8.19, 8.45, 1.43], [6.73, 8.8, 6.85], [7.98, 7.14, 4.31], [10.52, 8.81, 10.04], [4.62, 11.06, 5.57], [6.38, 5.53, 8.52], [9.86, 0.62, 2.7], [2.72, 2.74, 1.96], [7.77, 10.99, 0.85], [0.73, 0.58, 4.57], [9.67, 9.49, 3.67], [10.47, 10.02, 1.01], [1.32, 3.97, 10.55], [8.4, 6.89, 7.77], [6.19, 0.38, 7.72], [11.22, 7.39, 1.8], [1.3, 4.26, 7.78], [5.62, 6.95, 10.78], [2.5, 1.54, 6.03], [10.87, 7.78, 7.42], [0.86, 1.34, 10.55], [8.76, 4.53, 6.01], [2.72, 1.93, 8.77], [2.99, 11.31, 3.53], [8.06, 2.65, 8.26], [9.65, 2.5, 0.5], [6.53, 1.12, 10.21], [8.63, 5.81, 2.12], [6.21, 4.58, 4.66], [1.44, 10.42, 7.54], [1.48, 9.27, 2.2], [4.83, 0.27, 1.69], [4.62, 2.97, 10.5], [6.93, 4.64, 11.3], [10.82, 6.62, 4.11], [0.34, 3.13, 3.75], [3.67, 4.96, 8.69], [9.49, 0.11, 10.18], [1.8, 6.85, 5.46], [1.72, 10.06, 10.91], [4.61, 2.19, 4.12], [3.35, 9.08, 6.37], [9.77, 4.94, 8.98], [2.42, 7.46, 11.08], [5.8, 6.74, 2.1], [2.87, 6.71, 2.69], [3.35, 0.7, 11.0], [8.33, 7.36, 10.38], [4.0, 9.11, 1.3], [2.19, 7.15, 8.25], [2.67, 3.91, 5.1], [7.52, 9.66, 9.39]], "Pb": [[7.31, 2.35, 0.82], [4.07, 6.56, 7.04], [4.31, 4.36, 3.34], [5.65, 10.4, 11.23], [8.97, 9.06, 6.25], [10.57, 4.18, 1.83], [6.35, 2.33, 5.79], [5.8, 7.8, 4.2], [11.14, 3.04, 9.05], [0.38, 4.98, 5.64], [9.81, 1.94, 4.62]], "Zr": [[0.13, 10.58, 3.16], [1.31, 7.56, 3.55], [2.92, 3.24, 7.14], [2.71, 2.68, 11.28], [6.83, 7.72, 8.78], [2.02, 11.29, 9.35], [5.19, 0.29, 3.63], [9.48, 7.56, 2.88], [2.08, 5.79, 9.88], [1.38, 8.33, 6.88], [8.86, 9.51, 10.98], [5.22, 4.89, 10.12], [10.65, 0.77, 0.48], [3.99, 7.15, 1.04], [10.05, 7.0, 9.08], [5.1, 9.93, 7.25], [0.64, 8.39, 0.17], [4.89, 1.44, 9.03], [7.28, 6.51, 0.72], [8.04, 5.06, 4.23], [2.07, 2.14, 3.91], [8.13, 10.64, 2.75], [8.14, 4.62, 7.9], [2.46, 10.88, 5.58], [2.85, 10.82, 1.4], [8.09, 0.58, 8.64]]}}, "density": {"method": "The volume that VASP's r²SCAN+rVV10 gave after the learned potential's quench.", "known_error": "It was 4% from the measured density (root mean square) in 45 oxide glasses and dense films.", "g_per_cm3": 6.48}, "thermal_conductivity": {"method": "Calculated by the harmonic theory of Allen and Feldman, in r²SCAN+rVV10 without spin, by our plane-wave PAW DFT code. That relaxed the cell's atoms again at its volume, to 0.003 eV/Å, and found its force constants by perturbation theory, at 500 eV and Γ. They were interpolated to 4×4×4 wavevectors, with the long-ranged forces of the Born charges. A mode's diffusivity sums its couplings to the others by the heat flux, and we gave that sum's delta function a Gaussian's standard deviation of 1 meV, which is four spacings of the lower half of the modes. The modes have Bose–Einstein statistics, and the structure is frozen at every temperature. Anharmonicity, the long free paths of sound waves, any electrons' heat and a film's interfaces are left out.", "known_error": "It usually reads low, and it failed its check on films. For about 55 bulk oxide glasses at room temperature, it gave a median 0.8 of the measured value, and 0.65 to 1.1 for eight in ten. About a quarter of those were measured as diffusivities, which we multiplied by our own heat capacities. For 19 oxide and nitride films the median was 0.8 too, but that range was 0.5 to 1.6, and it predicted the changes between one laboratory's films no better than assuming none. In–Zn and In–Ga–Zn oxides read 0.45 to 0.75, and no oxide of Hf or Zr could be checked. Other temperatures are nearly unchecked, and the cold values can be much lower still, as Si₃N₄'s was at 100 K.", "at_300_k_w_per_m_k": 0.718, "along_x_y_and_z_at_300_k_w_per_m_k": [0.763, 0.707, 0.685], "by_temperature_w_per_m_k": {"100 K": 0.341, "150 K": 0.488, "200 K": 0.594, "250 K": 0.667, "300 K": 0.718, "400 K": 0.78, "500 K": 0.813, "600 K": 0.833}}, "dielectric_response": {"method": "Perturbation theory in r²SCAN+rVV10 by our DFT code, on a shifted 2×2×2 mesh, with the ions' part from the harmonic modes at Γ. One soft mode can dominate that part in a cell.", "known_error": "These weren't themselves checked against measurements. In 356 oxide cells both constants were a median 2% above those of a method in VASP, whose static constant erred by about 25% against measured oxides. That one was 1.6 to 1.8 times too high for five of nine films with much La or Zr, and only 0.4 to 0.6 of the four highest measured constants, those of Nb₂O₅, SrTa₂O₆, LaLuO₃ and a bismuth borate.", "electronic_dielectric_constant": 4.8, "static_dielectric_constant": 23.9, "mean_born_charges_e": {"O": -2.66, "Pb": 3.16, "Zr": 5.1}}, "run_times": ["r²SCAN+rVV10 relaxation, perturbation theory with a field and Allen–Feldman sums in our DFT code (100 atoms): 593 s on 16 vCPUs (AMD EPYC)."]}